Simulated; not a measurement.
{"formula": "BaCa2WN4", "space_group": "Pbca", "property": "orbital make-up of the electronic states", "method": {"name": "r²SCAN, with Löwdin's projections of the states", "program": "our DFT code", "known_error": "In our tests on 61 crystals, our DFT code and VASP agreed within 0.05 eV on a centre and 1 point on a share nine times in ten, but another choice of orbitals often changes a share by 10 to 60% of itself, and typically moves a centre by 0.1 eV, or by 0.3 for an early metal's d and 0.7 for a metal's p."}, "notes": ["Our DFT code projects the states on free atoms' orbitals, made orthogonal by Löwdin's method, and our own script averages over energy, so counts and shares are approximate.", "A shell's centre is the mean energy of the middle 80% of its filled states, over all its element's atoms, and its marks are the means around their 10% and 90% points. Its count includes its share of the bonds, so a formally empty shell has one too.", "What a shell has below the lowest energy that is counted, as in the 2s bands of N, O and F, is left out, so its count can be short.", "Energies are from the valence-band top, and states are counted down to −12 eV, or −17 for Ba 5p. A shell may have gaps between its marks, so its centre is a mean and needn't be a level. Weight in a distant band can pull a mark far out, and the centre too.", "The shares of the highest filled and the lowest empty state are means over any states that are degenerate with them. Those within 0.3 eV can differ, since a flatter band nearby can outweigh that state.", "The rest of the states lies in shells that aren't named, such as most elements' outer s, or in no orbital, as between the atoms. Most metals' empty p shells aren't projected on, so their neighbours' counts and shares take in part of that weight.", "The empty d shells of Ba and Ca are projected on for the shares, and not for the counts.", "The d shells of Ba and Ca are wide enough to take in part of the neighbours' states, so their weight in the filled states can be too high.", "These states are calculated without spin–orbit coupling, which would split Ba 5p and W 5d.", "The remaining notes are on the crystal's structure and ground state.", "The gap in r²SCAN is typically 20 to 30% too narrow, by our tests."], "structure": {"cell": {"a": 9.363, "b": 11.661, "c": 10.233}, "sites": [["Ba", "8c", 0.1801, 0.1215, 0.2383], ["Ca", "8c", 0.0333, 0.1032, 0.6219], ["Ca", "8c", 0.1245, 0.6327, 0.5399], ["W", "8c", 0.1984, 0.1116, 0.9024], ["N", "8c", 0.0592, 0.0092, 0.8441], ["N", "8c", 0.1111, 0.2318, 0.9946], ["N", "8c", 0.179, 0.5279, 0.0101], ["N", "8c", 0.1992, 0.6671, 0.76]], "relaxed_in": "r²SCAN", "starting_structure": "a calculated one from the Materials Project"}, "values": {"filled_shells": {"Ba 5p": {"electrons_per_atom": 6.0, "centre_eV": -11.68, "lower_mark_eV": -13.1, "upper_mark_eV": -10.9}, "W 5d": {"electrons_per_atom": 3.8, "centre_eV": -3.05, "lower_mark_eV": -4.8, "upper_mark_eV": -2.5}, "N 2p": {"electrons_per_atom": 4.5, "centre_eV": -1.63, "lower_mark_eV": -3.3, "upper_mark_eV": -0.3}}, "shares_within_0.3_eV_of_the_valence_band_top_percent": {"N 2p": 88, "Ca 3d": 5, "Ba 5d": 3, "W 5d": 1, "the rest": 3}, "shares_within_0.3_eV_of_the_conduction_band_bottom_percent": {"Ca 3d": 29, "Ba 5d": 26, "W 5d": 23, "N 2p": 11, "the rest": 11}, "shares_of_the_highest_filled_state_percent": {"N 2p": 92, "Ca 3d": 3, "Ba 5d": 1, "the rest": 3}, "shares_of_the_lowest_empty_state_percent": {"Ba 5d": 28, "Ca 3d": 28, "W 5d": 24, "N 2p": 9, "the rest": 11}}, "ground_state": {"method": "r²SCAN", "program": "our DFT code", "energy_above_hull_meV_per_atom": 0, "magnetic_order": "none"}, "notes_on_the_results": {"notes": ["The highest energy at which Ba 5p holds most of the states is −11.04 eV, and the next band begins 7.30 eV above that."]}, "run_times": {"this_property": ["Our DFT code, r²SCAN single point with density of states, 2 runs (64 atoms, 3×3×3 k-mesh, 180-point k-mesh for the density of states): 2.9 to 6.3 min each on 16 vCPUs.", "Of these, the runs added for the analysis of the shells (methods run: r²SCAN) used 46 vCPU-minutes.", "Of these, the runs added for the analysis of the band edges (methods run: r²SCAN) used 1.7 vCPU-hours.", "A calculation may also rest on runs that weren't added for it."]}}